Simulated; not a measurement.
{"formula": "Ba3In2Sn2", "space_group": "Immm", "property": "Mössbauer parameters", "of": {"nucleus": "119Sn"}, "method": {"name": "r²SCAN", "program": "dft", "known_error": "In our tests its isomer shifts missed 27 measured ones by 0.12 mm/s on average, and its splittings were typically a quarter off, and too large for tin(II)."}, "notes": ["The parameters are for atoms at rest. Velocities are for the γ ray of 23.87 keV. The splitting has the sign of eQVzz, for the excited level's tabulated quadrupole moment Q of −132 mb (Stone, IAEA, INDC(NDS)-0833, 2021).", "The isomer shift is against CaSnO₃ or SnO₂, from the density at the nucleus by a straight line that is fitted to the measured shifts of 27 sites. How well it ranks similar crystals hasn't been tested.", "Spin–orbit coupling is left out, which can move the gradients at and beside In and Sn. In our tests it moved some heavy elements' by next to nothing, and Bi's in Bi₂Se₃ by over half."], "structure": {"cell": {"a": 4.757, "b": 5.287, "c": 21.412}, "sites": [["Ba", "2a", 0, 0, 0], ["Ba", "4j", 0.5, 0, 0.1832], ["In", "4i", 0, 0, 0.4352], ["Sn", "4j", 0.5, 0, 0.3578]], "relaxed_in": "r²SCAN", "starting_structure": "a calculated one from the Alexandria database"}, "values": {"sites": {"Sn": {"isomer_shift_mm_per_s": 1.97, "quadrupole_splitting_mm_per_s": 0.92, "Vzz_1e21_V_per_m2": -10.4, "asymmetry": 0.6, "Vzz_axis": "along b"}}}, "ground_state": {"method": "r²SCAN", "program": "dft", "energy_above_hull_meV_per_atom": 18, "magnetic_order": "none"}, "notes_on_the_results": {"notes": ["By Löwdin's projections, Sn's valence shell holds 1.35 s and 3.04 p electrons, of which the p orbital along the axis of Vzz holds 1.13 electrons, and the two across it 0.95 each on average. These counts move charge from anions to cations, so they compare only between sites with like neighbours, and to about 0.03 electron. In our tests an imbalance of under 0.2 electron followed the gradient poorly. In a few test crystals an s electron was worth about +3.6 mm/s of shift, and a p electron −0.4."]}, "run_times": {"this_property": ["r²SCAN single point with electric field gradients, 2 runs (7 atoms): 12 s (675 k-points) and 21 s (1,600 k-points) on 16 vCPUs (AMD EPYC).", "r²SCAN single point (7 atoms, 392 k-points): 34 s on 4 vCPUs (AMD EPYC).", "Together these used 11 vCPU-minutes."]}}